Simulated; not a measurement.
{"formula": "CaAgSi", "space_group": "P-6m2", "property": "Bader charges", "method": {"name": "r²SCAN, with Bader's analysis of the density", "program": "our DFT code", "known_error": "In our tests on over 100 crystals, our DFT code's and VASP's mean charges of an element differed by 0.01 e in the median, and by about 0.3 e at most, in perchlorates, where our DFT code's match a calculation with all the electrons."}, "notes": ["Sites are numbered by element in the order of the structure's list, and are given only where an element's atoms differ by 0.05 e or more.", "A Bader charge is not an oxidation state: in a salt it's usually smaller, and in an alloy it also counts how the atoms share the space.", "Our own script averages the atoms' charges, and gives any maximum of the density on a bond between two like atoms of a non-metal or metalloid to those atoms.", "Electrons between the atoms, as in an electride, count as an atom's unless the density has a maximum there."], "caution": "The crystal's structure or ground state is in some doubt; see the notes after the results.", "structure": {"cell": {"a": 4.495, "c": 10.826}, "sites": [["Ca", "1a", 0, 0, 0], ["Ca", "2g", 0, 0, 0.327], ["Ag", "1d", "1/3", "2/3", 0.5], ["Ag", "2i", "2/3", "1/3", 0.1632], ["Si", "1f", "2/3", "1/3", 0.5], ["Si", "2h", "1/3", "2/3", 0.1248]], "relaxed_in": "r²SCAN", "starting_structure": "a guess, made by putting other elements into another crystal's structure, and relaxing or resizing it with learned potentials"}, "values": {"mean_charges_e": {"Ca": 1.39, "Ag": -0.64, "Si": -0.75}, "charges_of_unlike_sites_e": {"Ca1": 1.32, "Ca2": 1.42, "Ag1": -0.68, "Ag2": -0.62, "Si1": -0.9, "Si2": -0.67}, "mean_basin_volumes_Å3": {"Ca": 13.6, "Ag": 24.8, "Si": 24.8}}, "ground_state": {"method": "r²SCAN", "program": "our DFT code", "energy_above_hull_meV_per_atom": 22, "magnetic_order": "none"}, "notes_on_the_results": {"notes": ["The remaining notes are on the crystal's structure and ground state.", "Another structure of this formula, one from OQMD in space group Imm2, lies 21 meV per atom below the crystal."]}, "run_times": {"this_property": ["Our DFT code, r²SCAN single point with Bader charges (9 atoms, 605 k-points): 39 s on 4 vCPUs (Intel Xeon)."]}}